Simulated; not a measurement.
{"formula": "RbAsO2", "space_group": "Pbcm", "property": "lattice thermal conductivity", "of": {"temperature_K": 600}, "method": {"name": "the phonons' Boltzmann equation with three-phonon, four-phonon and isotope scattering, and wave-like tunnelling between branches, on forces from r²SCAN", "program": "The DFT code, phono3py 4.13 and FourPhonon 1.3, with our own scripts for the force constants", "known_error": "In our tests near 300 K, some in PBEsol, crystals that were too anharmonic for this method or had imaginary modes came out at 0.3 to 4 times the measured value."}, "notes": ["Wavevectors q are in the reciprocal axes of the conventional cell.", "The remaining notes are on the crystal's structure and ground state.", "The gap in r²SCAN is typically 20 to 30% too narrow, by our tests."], "caution": "Some of these results are doubtful; see the notes after them.", "structure": {"cell": {"a": 7.433, "b": 7.807, "c": 5.486}, "sites": [["Rb", "4d", 0.139, 0.1011, 0.25], ["As", "4d", 0.3494, 0.6357, 0.25], ["O", "4c", 0.7688, 0.25, 0], ["O", "4d", 0.2236, 0.4558, 0.25]], "relaxed_in": "r²SCAN", "starting_structure": "a measured one from the Crystallography Open Database"}, "values": {"conductivity_W_per_m_K": null}, "ground_state": {"method": "r²SCAN", "program": "dft", "energy_above_hull_meV_per_atom": 0, "magnetic_order": "none"}, "notes_on_the_results": {"notes": ["The conductivity isn't settled, since at 600 K the calculated widths of its phonons are on average 9.7% of their frequencies, and we trust this perturbation theory only up to 8%. Without four-phonon scattering, whose calculated rates are unsure once they are so high, the mean width would be 5.3%. The fitted force constants give no imaginary phonon.", "The solution itself came to 1.23 W/(m K), as a mean over directions. That and the figures below may be far off, and count as no values. In our tests, crystals that were too anharmonic mostly came out at 0.4 to 0.9 times their measured conductivities, but CuI at 4 times. The force constants were fitted to the forces in 86 randomly displaced supercells, with Born charges found by perturbation theory with r²SCAN.", "By direction, the solution came to 0.44 W/(m K) along a, 0.86 along b and 2.39 along c.", "The heat capacity is 1.96 MJ/(m³ K). In displacements as large as classical thermal motion's, the cubic forces are 26% of the harmonic ones. The strongest bonds set that figure, which says little of a loosely held atom. Over all the modes, most of which carry little heat, the phonons' widths are on average 9.7% of their frequencies, and would be 5.3% without four-phonon scattering. Four-phonon collisions make 32% of the scattering of those that carry the heat.", "Half of the heat is carried by phonons below 49 cm⁻¹, and nine tenths below 502, in a spectrum that reaches 855 and whose widest gap runs from 694 to 824. Half is carried by free paths of over 3.8 nm, in modes that hold 2.4% of the heat capacity. Half is carried by phonons that are faster than 2.2 km/s, and half by those that live longer than 1.9 ps. These medians follow whichever modes still carry the heat, so more scattering can raise them. Those figures are of the mean over directions. In the worst one, half of the heat is carried by modes that hold 0.12% of the heat capacity, and the carriers' velocities have a median component that way of 1.2 km/s, and their lifetimes a median of 6.0 ps. In the best, those are 3.0%, 2.5 km/s and 1.4 ps.", "By frequency, in steps of 100 cm⁻¹ from zero, the shares of the heat are 72, 8, 5, 3, 2 and 7%, with 3% above 600. By branch, counted from the lowest at each wavevector, the first 6 carry 17, 21, 12, 6, 4 and 6%, and the other 42 together 34%.", "These are the 8 modes with the largest shares of the heat on this mesh of 441 wavevectors, each with its number of equivalent wavevectors, its frequency, speed and lifetime, and their joint share: branch 2 at q = (1/7, 0, 0), ×2, 8 cm⁻¹, 1.2 km/s, 210 ps, 3.4%; branch 3 at q = (1/7, 0, 1/9), ×4, 33 cm⁻¹, 4.3 km/s, 6.0 ps, 2.4%; branch 2 at q = (1/7, 1/7, 0), ×4, 17 cm⁻¹, 2.3 km/s, 20 ps, 2.2%; branch 3 at q = (1/7, 1/7, 1/9), ×8, 39 cm⁻¹, 3.9 km/s, 3.6 ps, 2.0%; branch 2 at q = (1/7, 0, 1/9), ×4, 19 cm⁻¹, 2.5 km/s, 13 ps, 1.8%; branch 1 at q = (0, 0, 1/9), ×2, 8 cm⁻¹, 1.3 km/s, 79 ps, 1.8%; branch 4 at q = (2/7, 1/7, 1/9), ×8, 41 cm⁻¹, 3.8 km/s, 3.8 ps, 1.7%; branch 3 at q = (0, 0, 1/9), ×2, 32 cm⁻¹, 4.4 km/s, 6.0 ps, 1.5%. The modes nearest Γ also stand for the longer waves that the mesh misses, so their shares, and those of the lowest frequencies, depend on the mesh. The four-phonon rates are sampled at random, so the lifetime and share of a mode that is scattered mostly that way can be far off.", "It would be 46% higher without four-phonon scattering, the same with one isotope of each element, and 1% lower by relaxation times, which treat every collision as resisting the flow. Tunnelling between modes gives 26% of it, or 0.32 W/(m K), which is left out of the shares of the heat above. Our own correction for the longest sound waves, which phono3py's mesh samples poorly, gives 7% of the conductivity. In grains of 100 nm, whose walls scatter every phonon, it is 1.12 W/(m K), or 91% as much. That includes 0.32 W/(m K) of tunnelling, which was calculated again with the walls' scattering added to the modes' widths. Of the heat in those grains, tunnelling aside, half is carried below 53 cm⁻¹ and nine tenths below 510, and the lowest three branches carry 44%. With tunnelling, the conductivity within such a grain is 0.34 W/(m K) along a, 0.78 along b and 2.24 along c. Tunnelling isn't calculated again for the mean values without four-phonon scattering and with one isotope of each element, but is held at 0.32 W/(m K).", "By the fitted force constants, the lowest optical mode at Γ is 33 cm⁻¹, moving the atoms mostly along b, with 42% of its kinetic energy on As, 42% on Rb and 16% on O; and the lowest mode of the waves that double the cell, at q = (1/2, 0, 0), is 11 cm⁻¹, moving the atoms mostly along b, with 42% of its kinetic energy on Rb, 42% on As and 16% on O. Under 40 cm⁻¹ the fit can be off by tens of cm⁻¹, and can hide a weak instability. A mode can be low because its atoms are heavy, so these shares needn't show which atom is held most loosely.", "At 600 K its phonons are strongly damped. Heat then also shifts their frequencies, which is left out, and can change the value by a third or more.", "In its harmonic spectrum, by frozen waves, a mode at Γ or on the zone's boundary is too soft, beside the calculation's noise, to be sure of its frequency or that it's real."]}, "run_times": {"this_property": ["Drawing of randomly displaced supercells: 2 s on 4 vCPUs (AMD EPYC).", "r²SCAN single point, 78 runs: from 9 s (80 atoms, 2 k-points) to 26 s (80 atoms, 2×2×2 k-mesh) on 16 vCPUs (AMD EPYC), summing to 17 min.", "r²SCAN single point, 12 runs: from 16 s to 27 s (both of those: 48 atoms, 4 k-points) on 4 vCPUs (AMD EPYC), summing to 4.0 min.", "r²SCAN DFPT permittivity and Born charges with their ground state (16 atoms, 45 k-points, further k-points of its own for the field's response): 17 s on 16 vCPUs (AMD EPYC).", "phono3py and FourPhonon, phonon Boltzmann transport with three-phonon scattering and randomly sampled four-phonon processes, after a fit of force constants to given forces (16 atoms, 441 three-phonon q-points): 4.6 min on 16 vCPUs (AMD EPYC).", "Together these used 6.0 vCPU-hours."]}}